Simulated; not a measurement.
{"formula": "MnSnSb", "space_group": "Fmmm", "property": "magnetic ground state among collinear orders", "method": {"name": "r²SCAN", "program": "our DFT code", "known_error": "On metals of V to Ni other than oxides and halides in our tests, it told rightly whether a magnet has a net moment or is an antiferromagnet in 82 of 96, made strong magnets' net moments 14% too large on average, and gave moments to 13 of 22 that have no magnetic order. Its competing phases and elements may have used any of our builds. Put on one zero, their energies agreed within 0.13 meV per atom in nine of ten, but about one magnetic run in fifty ended in another state."}, "notes": ["The moments are spins alone, and a site's is that within a sphere whose radius is about 0.4 of its atom's shortest bond.", "The values with spin–orbit coupling rest on a further run, with no atom moved and the spins started along c. All the others leave it out.", "r²SCAN puts grey tin, the reference for Sn, about 0.1 eV per atom too far below white tin, the metal (against the real difference in Mehl et al., arXiv:2010.07168). So a metal's formation energy can be about 0.1 eV too high for each Sn atom, as our fit to measured intermetallics also finds, with a wide scatter. That changes its energy above the hull only where elemental Sn is a competing phase.", "Plain r²SCAN's moments in the antiferromagnetic metals that we tested were about right where the measured ones are large, but 1 to 2 μB too high where those are about 2 μB or less. Plain r²SCAN also gives moments, small or large, to many metals that have no magnetic order.", "r²SCAN's large moments on Mn made several metals' volumes over 5% too large in our tests."], "caution": "Some of these results are doubtful; see the notes after them.", "values": {"magnetic_order": "antiferromagnetic", "kind_of_order_is_decided_in_this_method": true, "net_moment_μB_per_formula_unit": 0.0, "site_moments_μB": {"Mn": [3.76, -3.76]}, "with_spin_orbit": {"sizes_of_spin_moments_μB": {"Mn": 3.77}}, "without_it_on_the_same_k_points": {"sizes_of_spin_moments_μB": {"Mn": 3.77}}, "list_of_orders": [{"order": "the ground state's order (spins opposed in all of the Mn–Mn pairs at 2.81 Å, all at 4.67 Å and all at 4.89 Å)", "energy_meV_per_magnetic_atom": -14.1}, {"order": "spins opposed in none of the Mn–Mn pairs at 2.81 Å, none at 4.67 Å and all at 4.89 Å", "energy_meV_per_magnetic_atom": -3.0}, {"order": "parallel spins", "energy_meV_per_magnetic_atom": 0}, {"order": "spins opposed in none of the Mn–Mn pairs at 2.81 Å, all at 4.67 Å and none at 4.89 Å", "energy_meV_per_magnetic_atom": 25}]}, "structure": {"cell": {"a": 5.825, "b": 9.179, "c": 9.712}, "sites": [["Mn", "8f", 0.25, 0.25, 0.25], ["Sn", "8h", 0, 0.1649, 0], ["Sb", "8i", 0, 0, 0.3403]], "relaxed_in": "r²SCAN", "starting_structure": "a calculated one, made by putting other elements into a structure from the Materials Project or the Crystallography Open Database and relaxing it with the learned potential PET-OMat"}, "ground_state": {"method": "r²SCAN", "program": "our DFT code", "energy_above_hull_meV_per_atom": 175}, "repeats": [{"of": "relaxation and ground state", "report": ["VASP relaxed MnSnSb again in r²SCAN, from our DFT code's structure but with its own starting spins, with VASP's own PAW files and energies of the elements. Our DFT code's values are in brackets.", "It has space group Fmmm, with a = 5.845 Å (5.825 Å), b = 9.187 Å (9.179 Å), c = 9.727 Å (9.712 Å), and no atom shifted by more than 0.006 Å within the cell.", "Formation energy: 0.020 eV per atom (0.018).", "Volume: 21.76 Å³ per atom (21.64).", "Gap: 0.00 eV (0.00).", "Net moment: 0.00 μB per formula unit (0.00).", "Largest site moment: 3.79 μB (3.76).", "Magnetism: antiferromagnetic, with no net moment. Spins are opposed in all of the Mn–Mn pairs at 2.92 Å. The spins form alternating (111) layers, 2.2 Å apart. The moments within atomic spheres, whose radii are about 0.4 of each atom's shortest bond and so grow with it, are Mn ±3.79 μB.", "This is the lowest state found from ten collinear starts. On the structure relaxed from parallel spins, rougher runs with fewer k-points give the states these energies in meV per Mn, by the share of Mn–Mn pairs that are opposed: this order (all at 2.83 Å, all at 4.69 Å and all at 4.91 Å), −26; none at 2.83 Å, none at 4.69 Å and all at 4.91 Å, −7.2; parallel, 0; none at 2.83 Å, all at 4.69 Å and none at 4.91 Å, +27. With each relaxed and with the full k-points, this state lies 42 meV per Mn below parallel spins. The list leaves out further states, from +33 up."], "run_times": {"this_calculation": ["VASP, r²SCAN single point, 4 runs (6 atoms, spin-polarised, light settings): from 2.0 min (32 k-points) to 9.5 min (240 k-points) on 4 vCPUs (AMD EPYC), summing to 30 min.", "VASP, r²SCAN single point, 10 runs (spin-polarised): from 5.8 min (6 atoms, 360 k-points) to 33 min (12 atoms, 128 k-points, light settings) on 16 vCPUs, summing to 2.7 h.", "The learned potential PET-OMat, finite-difference Hessian to precondition DFT's relaxation, 5 runs: from 11 s to 12 s (both of those: 6 atoms) on 4 vCPUs (AMD EPYC), summing to 57 s.", "VASP, r²SCAN relaxation, 5 runs (spin-polarised): from 15 min (6 atoms, 189 k-points, 5 steps) to 68 min (12 atoms, 108 k-points, 7 steps) on 16 vCPUs, summing to 2.3 h.", "VASP, r²SCAN single point with band energies (6 atoms, 360 k-points, bands at 160 k-points, spin-polarised): 12 min on 16 vCPUs (AMD EPYC).", "Together these used 86 vCPU-hours."]}}], "notes_on_the_results": {"notes": ["By their coarse meshes of k-points, the list's energies can be several meV off.", "Spins are opposed in all of the Mn–Mn pairs at 2.91 Å. The spins form alternating (111) layers, 2.2 Å apart.", "This is the lowest state found from 15 collinear starts. The list's distances and energies, per Mn, are from rougher runs with fewer k-points, on the structure relaxed from parallel spins. With the two compared states relaxed and with the full k-points, this state lies 46 meV per Mn below parallel spins. The list leaves out further states, from +44 up.", "This order ends lower than in the list, after a relaxation that strains the crystal by up to 3.6%."]}}